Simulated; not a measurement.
{"formula": "Ag(AsF6)F", "space_group": "Pnma", "property": "Raman spectrum", "method": {"name": "harmonic modes at Γ, from force constants by displacements in r²SCAN", "program": "The DFT code, with our own scripts for the modes and their symmetries", "known_error": "In our tests on 11 magnets with a gap, ten of them with a U, half of 62 measured Raman lines were met within 1.2%, and nine in ten within 3.8%."}, "notes": ["Only a few kinds of bond are examined in naming a mode's motion, so it may also stretch others.", "Scattering by magnons is left out.", "A negative frequency is an imaginary one.", "The remaining notes are on the crystal's structure and ground state.", "r²SCAN can choose the wrong magnetic order, or give one to a crystal that really has none."], "caution": "Some of these results are doubtful; see the notes after them.", "values": {"lines_allowed_by_symmetry": 54, "strongest_line_cm-1": null, "strongest_line_percent_of_area": null, "strongest_line_efficiency_1e-9_per_cm_per_sr": null, "total_efficiency_1e-9_per_cm_per_sr": null, "lines": [{"frequency_cm-1": -16, "symmetry": "B3g", "kinetic_energy_and_motion": "F 96%; turns AsF₆ groups"}, {"frequency_cm-1": 12, "symmetry": "B1g", "kinetic_energy_and_motion": "F 90%; turns AsF₆ groups"}, {"frequency_cm-1": 36, "symmetry": "Ag", "kinetic_energy_and_motion": "Ag 58%, F 32%"}, {"frequency_cm-1": 47, "symmetry": "B2g", "kinetic_energy_and_motion": "F 62%, As 21%, Ag 17%"}, {"frequency_cm-1": 49, "symmetry": "B1g", "kinetic_energy_and_motion": "Ag 54%, F 46%"}, {"frequency_cm-1": 51, "symmetry": "Ag", "kinetic_energy_and_motion": "F 51%, As 27%, Ag 22%; shifts AsF₆ groups"}, {"frequency_cm-1": 62, "symmetry": "B2g", "kinetic_energy_and_motion": "F 60%, As 39%; shifts AsF₆ groups"}, {"frequency_cm-1": 63, "symmetry": "B3g", "kinetic_energy_and_motion": "F 47%, Ag 27%, As 26%; shifts AsF₆ groups"}, {"frequency_cm-1": 67, "symmetry": "Ag", "kinetic_energy_and_motion": "F 66%, As 20%"}, {"frequency_cm-1": 68, "symmetry": "B1g", "kinetic_energy_and_motion": "F 65%, As 34%; shifts AsF₆ groups"}, {"frequency_cm-1": 71, "symmetry": "B2g", "kinetic_energy_and_motion": "F 76%, Ag 22%; turns AsF₆ groups"}, {"frequency_cm-1": 94, "symmetry": "B3g", "kinetic_energy_and_motion": "F 88%; turns AsF₆ groups"}, {"frequency_cm-1": 98, "symmetry": "Ag", "kinetic_energy_and_motion": "F 79%, As 16%"}, {"frequency_cm-1": 103, "symmetry": "B3g", "kinetic_energy_and_motion": "F 85%, Ag 15%"}, {"frequency_cm-1": 126, "symmetry": "Ag", "kinetic_energy_and_motion": "Ag 83%, F 16%"}, {"frequency_cm-1": 130, "symmetry": "B2g", "kinetic_energy_and_motion": "F 57%, Ag 29%"}, {"frequency_cm-1": 141, "symmetry": "B3g", "kinetic_energy_and_motion": "F 46%, Ag 43%"}, {"frequency_cm-1": 156, "symmetry": "B1g", "kinetic_energy_and_motion": "F 83%"}, {"frequency_cm-1": 173, "symmetry": "B2g", "kinetic_energy_and_motion": "Ag 72%, F 26%"}, {"frequency_cm-1": 181, "symmetry": "B1g", "kinetic_energy_and_motion": "F 76%, Ag 24%"}, {"frequency_cm-1": 207, "symmetry": "Ag", "kinetic_energy_and_motion": "F 99%"}, {"frequency_cm-1": 228, "symmetry": "B1g", "kinetic_energy_and_motion": "F 99%; bends AsF₆ groups"}, {"frequency_cm-1": 230, "symmetry": "B3g", "kinetic_energy_and_motion": "F 97%; bends AsF₆ groups"}, {"frequency_cm-1": 236, "symmetry": "B1g", "kinetic_energy_and_motion": "F 99%; bends AsF₆ groups"}, {"frequency_cm-1": 236, "symmetry": "B3g", "kinetic_energy_and_motion": "F 97%; bends AsF₆ groups"}, {"frequency_cm-1": 251, "symmetry": "B2g", "kinetic_energy_and_motion": "F 99%; bends AsF₆ groups"}, {"frequency_cm-1": 254, "symmetry": "Ag", "kinetic_energy_and_motion": "F 98%; bends AsF₆ groups"}, {"frequency_cm-1": 315, "symmetry": "B2g", "kinetic_energy_and_motion": "Ag 55%, F 45%"}, {"frequency_cm-1": 353, "symmetry": "B1g", "kinetic_energy_and_motion": "F 100%; bends AsF₆ groups"}, {"frequency_cm-1": 355, "symmetry": "B3g", "kinetic_energy_and_motion": "F 100%; bends AsF₆ groups"}, {"frequency_cm-1": 356, "symmetry": "Ag", "kinetic_energy_and_motion": "F 98%; bends AsF₆ groups"}, {"frequency_cm-1": 358, "symmetry": "B2g", "kinetic_energy_and_motion": "F 98%; bends AsF₆ groups"}, {"frequency_cm-1": 370, "symmetry": "Ag", "kinetic_energy_and_motion": "F 88%; bends AsF₆ groups"}, {"frequency_cm-1": 373, "symmetry": "B2g", "kinetic_energy_and_motion": "F 89%; bends AsF₆ groups"}, {"frequency_cm-1": 376, "symmetry": "Ag", "kinetic_energy_and_motion": "F 79%, As 20%; bends AsF₆ groups"}, {"frequency_cm-1": 378, "symmetry": "B2g", "kinetic_energy_and_motion": "F 77%, As 22%; bends AsF₆ groups"}, {"frequency_cm-1": 386, "symmetry": "B3g", "kinetic_energy_and_motion": "F 74%, As 26%; bends AsF₆ groups"}, {"frequency_cm-1": 392, "symmetry": "Ag", "kinetic_energy_and_motion": "F 66%, As 33%; bends AsF₆ groups"}, {"frequency_cm-1": 392, "symmetry": "B1g", "kinetic_energy_and_motion": "F 73%, As 26%; bends AsF₆ groups"}, {"frequency_cm-1": 395, "symmetry": "B2g", "kinetic_energy_and_motion": "F 70%, As 29%; bends AsF₆ groups"}, {"frequency_cm-1": 452, "symmetry": "B2g", "kinetic_energy_and_motion": "F 100%; stretches Ag–F"}, {"frequency_cm-1": 524, "symmetry": "Ag", "kinetic_energy_and_motion": "F 87%; stretches Ag–F"}, {"frequency_cm-1": 525, "symmetry": "B1g", "kinetic_energy_and_motion": "F 100%; stretches As–F antisymmetrically"}, {"frequency_cm-1": 528, "symmetry": "B2g", "kinetic_energy_and_motion": "F 98%; stretches As–F antisymmetrically"}, {"frequency_cm-1": 531, "symmetry": "Ag", "kinetic_energy_and_motion": "F 95%; stretches As–F antisymmetrically"}, {"frequency_cm-1": 549, "symmetry": "B3g", "kinetic_energy_and_motion": "F 99%; stretches As–F antisymmetrically"}, {"frequency_cm-1": 637, "symmetry": "B3g", "kinetic_energy_and_motion": "F 71%, As 29%; stretches As–F antisymmetrically"}, {"frequency_cm-1": 640, "symmetry": "Ag", "kinetic_energy_and_motion": "F 77%, As 23%; stretches As–F antisymmetrically"}, {"frequency_cm-1": 645, "symmetry": "B2g", "kinetic_energy_and_motion": "F 88%; stretches As–F"}, {"frequency_cm-1": 662, "symmetry": "Ag", "kinetic_energy_and_motion": "F 92%; stretches As–F"}, {"frequency_cm-1": 664, "symmetry": "B1g", "kinetic_energy_and_motion": "F 70%, As 30%; stretches As–F antisymmetrically"}, {"frequency_cm-1": 672, "symmetry": "B2g", "kinetic_energy_and_motion": "F 81%, As 19%; stretches As–F"}, {"frequency_cm-1": 733, "symmetry": "Ag", "kinetic_energy_and_motion": "F 76%, As 24%; stretches As–F antisymmetrically"}, {"frequency_cm-1": 739, "symmetry": "B2g", "kinetic_energy_and_motion": "F 75%, As 25%; stretches As–F antisymmetrically"}], "optical_modes_by_where_symmetry_allows_them": {"Raman": "16Ag + 11B1g + 16B2g + 11B3g", "infrared": "15B1u + 10B2u + 15B3u", "neither Raman nor infrared": "11Au"}}, "structure": {"cell": {"a": 7.645, "b": 7.052, "c": 9.775}, "sites": [["Ag", "4c", 0.1367, 0.25, 0.2425], ["As", "4c", 0.3053, 0.25, 0.5601], ["F", "4c", 0.0134, 0.25, 0.0164], ["F", "4c", 0.1035, 0.25, 0.6334], ["F", "4c", 0.3899, 0.25, 0.1839], ["F", "8d", 0.1215, 0.5747, 0.1718], ["F", "8d", 0.2397, 0.0771, 0.4412]], "relaxed_in": "r²SCAN", "starting_structure": "a measured one from the Crystallography Open Database"}, "ground_state": {"method": "r²SCAN", "program": "dft", "energy_above_hull_meV_per_atom": 0, "magnetic_order": "antiferromagnetic"}, "notes_on_the_results": {"notes": ["Those differ slightly, which adds to the error of any difference between the runs, and can by itself fail a check.", "The lines' areas aren't calculated. The DFT code gives a magnet's only in a GGA, and in PBEsol without a U this one doesn't keep its moments.", "The lowest frequency is too near zero to tell whether the crystal would distort, since for such a vibration a real one under 29 cm⁻¹ can't be told from an imaginary one.", "Its harmonic spectrum, by frozen waves, leaves it unsettled whether any mode is imaginary. The lowest came out at 16i cm⁻¹ at Γ.", "The remaining notes are on the crystal's structure and ground state.", "Without a U, the gap in r²SCAN of a compound with moments on an open d shell can be several times too narrow."]}, "run_times": {"this_property": ["r²SCAN finite-difference Γ-point phonons with their ground state (36 atoms, 54 k-points, spin-polarised): 33 min on 16 vCPUs (AMD EPYC).", "r²SCAN finite-difference Γ-point phonons with their ground state (36 atoms, 180 k-points, spin-polarised): 2.5 h on 16 vCPUs (AMD EPYC).", "PBEsol single point (36 atoms, 24 k-points, spin-polarised): 75 s on 4 vCPUs (Intel Xeon).", "Together these used 48 vCPU-hours."]}}